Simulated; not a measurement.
{"formula": "CsReCl4", "space_group": "Ama2", "property": "spin–orbit splittings at the band edges", "method": {"name": "r²SCAN with spin–orbit coupling", "program": "dft", "known_error": "In our tests on 11 semiconductors with no atom heavier than tellurium, r²SCAN's split-off energies were typically 5% under the measured ones (in Carrier and Wei, arXiv:cond-mat/0403409), while its gaps are usually too narrow, and its spin splittings have had only one test against measurement (Sakano et al., arXiv:1205.3005)."}, "notes": ["The bands, and so the gap, were made self-consistent with spin–orbit coupling, with no atom moved.", "Coordinates of k are in the reciprocal axes of the conventional cell.", "The remaining notes are on the crystal's structure and ground state.", "The gap of a halide in r²SCAN+rVV10 is typically 25 to 35% too narrow, by our tests."], "caution": "Some of these results are doubtful; see the notes after them.", "values": {"r²SCAN_gap_without_the_coupling_eV": 1.28, "r²SCAN_gap_with_the_coupling_eV": 1.22, "valence_top_at": "near k = (0.08, 0, 0)", "conduction_bottom_at": "zone-boundary point k = (0, 1, 0)", "valence_spin_splitting_meV": 3, "valence_spin_splitting_coefficient_α_eV_Å": "under 0.05", "conduction_spin_splitting_meV": 0, "conduction_spin_splitting_coefficient_α_eV_Å": "under 0.05"}, "structure": {"cell": {"a": 10.626, "b": 13.995, "c": 13.96}, "sites": [["Cs", "4a", 0, 0, 0], ["Cs", "4b", 0.25, 0.0925, 0.3946], ["Cs", "4b", 0.25, 0.3204, 0.1239], ["Re", "4b", 0.25, 0.1421, 0.7787], ["Re", "8c", 0.1354, 0.2849, 0.731], ["Cl", "4b", 0.25, 0.0614, 0.6343], ["Cl", "4b", 0.25, 0.1626, 0.9434], ["Cl", "4b", 0.25, 0.4262, 0.6839], ["Cl", "4b", 0.25, 0.4663, 0.3383], ["Cl", "8c", 0.0227, 0.1426, 0.7791], ["Cl", "8c", 0.0749, 0.1304, 0.2005], ["Cl", "8c", 0.0983, 0.3527, 0.881], ["Cl", "8c", 0.0992, 0.2484, 0.5714]], "relaxed_in": "r²SCAN+rVV10", "starting_structure": "a calculated one from the Materials Project"}, "ground_state": {"method": "r²SCAN+rVV10", "program": "dft", "energy_above_hull_meV_per_atom": 56, "magnetic_order": "none"}, "notes_on_the_results": {"notes": ["Without the coupling, the valence edge at Γ has three levels within 59 meV. With it, the second pair of levels there lies 46 meV lower than the first, and the third 188 meV lower. The closest fit to one threefold level has a split-off energy of 160 meV. That doesn't count as a value, since without the coupling another level lies only 56 meV beyond them, and may be among those pairs.", "Without the coupling, the conduction edge isn't a threefold level that lies clear of the other bands, so it gets no split-off energy.", "Spins at the valence edge: the band's two branches lie 3.3 meV apart. The edge lies 0.049 Å⁻¹ from Γ, where time reversal makes them meet, and under 1 meV higher than the band there. Near Γ they have no splitting that is linear in k, or one with a coefficient under 0.05 eV Å. The fit gives about 0.034, which is too small to be resolved here.", "Spins at the conduction edge: the band's two branches lie within 1 meV of each other. Near the zone-boundary point k = (0, 1, 0) they have no splitting that is linear in k, or one with a coefficient under 0.05 eV Å. The fit gives about 0.005, which is too small to be resolved here."]}, "run_times": {"this_property": ["r²SCAN single point (36 atoms, 16 k-points): 40 s on 4 vCPUs (AMD EPYC).", "r²SCAN single point (36 atoms, 36 k-points): 31 s on 16 vCPUs (AMD EPYC).", "r²SCAN single point with band energies, 2 runs (36 atoms, 16 k-points): 37 s (bands at 17 k-points) and 65 s (bands at 39 k-points) on 16 vCPUs (AMD EPYC).", "r²SCAN+SOC single point with band energies (36 atoms, 16 k-points, with a search for the band edges over many further k-points): 5.5 min on 16 vCPUs (AMD EPYC).", "Together these used 2.1 vCPU-hours."]}}